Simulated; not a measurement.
{"step": "SiBr2* → SiBr* + Br*", "face": "tetragonal WSi₂(112)", "about": "Part of a network of reactions for the thermal atomic layer deposition of WSi2 on itself. The slab was cut from the crystal at rev-vdW-DF2's lattice (a = 3.226, c = 7.858 Å), and is 8.4 Å thick, with its lowest 57% of atoms held and Si outermost. In rev-vdW-DF2 it had the lowest surface energy of 19 endings of 9 low-index faces that aren't polar, each in its smallest cell, at chemical potentials midway between those of the film's equilibria with its two neighbouring solids. In rev-vdW-DF2's tests of this slab with Cl, CO and an adatom, a finer k-mesh than the energies' moved an energy of adsorption by up to 0.005 eV (0.3%), a wider cell (where the site was the same) by 0.04 eV (2.4%), and more held layers by 0.09 eV (5.5%), where the percentages are of those energies' mean size. Its outer atoms shift off their symmetric places, in patterns that lie within 0.02 eV a cell of one another. The film is taken to be this form of the crystal, though it may grow in another, or be amorphous.", "method": "Plane-wave PAW DFT in our DFT code. rev-vdW-DF2 made the structures and vibrations, from starts that learned potentials proposed, and r²SCAN+rVV10, optB88-vdW and RPBE are single points on those structures. optB88-vdW is close kin to rev-vdW-DF2, so their agreement shows little, and RPBE has no dispersion, so it binds large fragments too weakly. A star marks what is adsorbed. Each fragment is alone in its cell on a clean face, where a film that grows is crowded and rough. Energies are electronic, with no zero-point energy unless they say so. The slab is W24Si60, with its lowest 48 atoms held, in a cell of 1.24 nm² by 25 Å, with a dipole correction. Its k-mesh is 2×2 shifted for structures and 3×3 for energies, which are extrapolated from a Gaussian smearing of 0.2 eV. Each energy had a search for lower electronic states. rev-vdW-DF2's also tested for a magnet, and the other methods have spin only where it found one. Wavenumbers are with the slab held still, so by the reduced mass the stretch of a bond to one of its atoms is too low, by up to about half where that atom is much the lighter. Reactants and products are each at their lowest found, and apart, from runs that aren't among those timed here. Free molecules and solids were relaxed in rev-vdW-DF2 too, in cells and meshes of their own, and each method has one cutoff for them and the slab. Atoms count as bonded within 1.22 times the sum of their covalent radii plus 0.1 Å, and hollows of different stacking aren't told apart.", "search": "The learned potential PET-MAD began 18 scans and 40 guesses with the bonds half made, and refined the lowest, which it also tried at 24 other places. Another learned potential climbed from 32 copies of the lowest tops. DFT tried 2 of the lowest paths, and a lower one may exist. Moves between sites and conformers are taken to be faster than the step. One calculator jumped between all these structures, which is the likely cause of any warning on its trajectory's energy.", "known_errors": ["Against 15 barriers of small molecules on Ru, Rh, Ir and NiAl, derived from measurements (three are those of functionals that match molecular beams, one of them RPBE), the mean absolute error was 0.41 eV (46% of the mean size) in rev-vdW-DF2, 0.50 (55%) in r²SCAN+rVV10, 0.35 (39%) in optB88-vdW and 0.16 (18%) in RPBE. On average rev-vdW-DF2 put the 7 from the gas 0.56 eV (77%) too low, the 5 splittings on the surface 0.29 eV (31%) too low and the 3 recombinations 0.28 eV (22%) too high. In rev-vdW-DF2, 29 differences between them of over 0.2 eV (0.87 on average) were 58% off, and 86% had the right sign. So rev-vdW-DF2 missed our pass mark (0.2 eV and 25%, with differences under 50% off and 85% right in sign). RPBE met it. Trends between faces are barely tested. No measured case had a halogen, a precursor or a large ligand, or was on Mo or a silicide.", "A random 162 steps were searched again on PET-MAD alone, about three times as hard and from another seed. In rev-vdW-DF2 its top was over 0.1 eV lower (about 14% of a typical barrier) in 24, and that much higher in 11. Only 10 of the lower ones were converged saddles that lead to the products, and those were at most 0.5 eV lower.", "As a test of the program alone, VASP made r²SCAN+rVV10 single points on the same structures for 1099 steps of smaller fragments without spin. Its barriers differed from our DFT code's by a mean 0.004 eV (0.6% of their mean size), and by at most 0.03."], "outcome": "The top is a saddle that was converged on DFT's forces, with a negative curvature along its mode. DFT relaxations from its two sides gave the structures before and after it. Those could stop at 0.05 eV/Å, so either may be a shelf and no true minimum.", "top_above_the_reactants_eV": {"rev-vdW-DF2": 0.15, "r²SCAN+rVV10": 0.22, "optB88-vdW": 0.18, "RPBE": 0.17, "range": "0.07 eV, 39% of their mean size (0.07 eV without RPBE)"}, "top_above_the_free_molecule_eV": {"rev-vdW-DF2": -2.13, "r²SCAN+rVV10": -2.46, "optB88-vdW": -2.07, "RPBE": -1.3, "range": "1.16 eV, 58% of their mean size (0.39 eV without RPBE)", "signs": "agree"}, "reaction_energy_eV": {"rev-vdW-DF2": -0.3, "r²SCAN+rVV10": -0.34, "optB88-vdW": -0.29, "RPBE": -0.44, "range": "0.15 eV, 44% of their mean size (0.05 eV without RPBE)", "signs": "agree"}, "rates": {"about": "By transition-state theory, at kT/h over the highest in free energy of the top and the two sides, with no tunnelling, diffusion or count of equivalent paths. Where two fragments meet, a constant is per site, and is to be multiplied by both coverages. The adsorbate's atoms vibrate harmonically on a rigid slab, with imaginary modes and those under 50 cm⁻¹ raised to that, which understates the entropy of what is loosely bound.", "°C": [200, 300, 400], "forward": {"rev-vdW-DF2_zero_point_change_to_the_top_eV": -0.01, "rev-vdW-DF2_prefactor_over_the_top_at_300_°C_per_s": "1.7e+12", "log10_rate_constant_per_s": {"rev-vdW-DF2": [10.7, 11.0, 11.2], "r²SCAN+rVV10": [10.0, 10.4, 10.7], "optB88-vdW": [10.4, 10.7, 11.0], "RPBE": [10.5, 10.8, 11.1], "range": [0.7, 0.6, 0.5], "range_without_RPBE": [0.7, 0.6, 0.5]}}, "backward": {"rev-vdW-DF2_zero_point_change_to_the_top_eV": -0.01, "rev-vdW-DF2_prefactor_over_the_top_at_300_°C_per_s": "1.5e+12", "log10_rate_constant_per_s": {"rev-vdW-DF2": [7.5, 8.3, 8.9], "r²SCAN+rVV10": [6.3, 7.3, 8.1], "optB88-vdW": [7.2, 8.1, 8.7], "RPBE": [5.8, 6.9, 7.7], "range": [1.7, 1.4, 1.2], "range_without_RPBE": [1.2, 1.0, 0.8]}}, "from_the_gas": {"about": "Of an ideal gas that is trapped at every collision, and then either leaves or takes this step, on 15 sites a nm².", "collisions_per_site_and_s_at_10_Pa": [5900.0, 5400.0, 4900.0], "log10_chance_per_collision": {"rev-vdW-DF2": [0.0, 0.0, 0.0], "r²SCAN+rVV10": [0.0, 0.0, 0.0], "optB88-vdW": [0.0, 0.0, 0.0], "RPBE": [0.0, 0.0, 0.0], "range": [0.0, 0.0, 0.0], "range_without_RPBE": [0.0, 0.0, 0.0]}}}, "in_rev-vdW-DF2": {"apart": {"SiBr2*": "Si to 1 Si and 1 W", "Br*": "Br to 1 Si", "SiBr*": "Si to 2 Si and 1 W"}, "along_the_path": {"before": {"eV_against_the_top_on_the_structures_mesh": -0.14, "parting_Si2–Br3_Å": 2.29, "bonded": "Si to 1 Si and 1 W"}, "top": {"eV_against_the_top_on_the_structures_mesh": 0.0, "parting_Si2–Br3_Å": 2.44, "bonded": "Si to 2 Si and 1 W; Br to 1 Si"}, "after": {"eV_against_the_top_on_the_structures_mesh": -0.52, "parting_Si2–Br3_Å": 3.84, "bonded": "Si to 2 Si and 1 W; Br to 1 Si"}}, "at_the_top": {"bonds_to_the_slab_Å": {"Si2–Si(s)": [2.36, 2.81], "Si2–W(s)": [2.5], "Br3–Si(s)": [2.8]}, "own_bonds_Å": {"Br1–Si2": 2.28, "Si2–Br3": 2.44}, "bader_charge_e": -0.32, "bader_charges_e": {"Br1": -0.62, "Si2": 0.84, "Br3": -0.53}, "work_function_eV": {"clean": 4.63, "with_it": 4.82}, "d_band_centre_of_the_bonded_atoms_when_clean_eV": -0.31, "largest_move_of_a_slab_atom_Å": 0.72, "wavenumbers_cm-1": "35i 33 46 89 90 140 259 288 421", "structure_Å": "Br1 0.00 0.00 2.66; Si2 -1.19 1.35 1.26; Br3 -3.32 1.21 2.44; W(s) -1.67 1.16 -1.19; Si(s) 0.73 0.35 -0.53; Si(s) -0.28 3.28 0.24; Si(s) -3.56 -0.03 -0.06"}}, "notes": ["No barrier was sought between the gas and its adsorbed state."], "run_times": ["a search for a fragment's poses with the learned potential PET-MAD (87 atoms): 432 s on 16 vCPUs (AMD EPYC).", "a search for a step's saddles with the learned potential PET-MAD (87 atoms): 403 s on 16 vCPUs (AMD EPYC).", "rev-vdW-DF2 search for a saddle and its ends in our DFT code, with the learned potential PET-MAD choosing the steps (87 atoms): 438 s on 16 vCPUs (AMD EPYC).", "rev-vdW-DF2 relaxation of a slab in our DFT code (84 atoms): 26 s on 16 vCPUs (AMD EPYC).", "rev-vdW-DF2 single point on a slab in our DFT code, with a search for lower electronic states, 3 runs (84 to 87 atoms): 16 to 211 s each on 16 vCPUs (AMD EPYC).", "r²SCAN+rVV10 single point on a slab in our DFT code, with a search for lower electronic states, 2 runs (84 to 87 atoms): 82 to 107 s each on 16 vCPUs (AMD EPYC).", "optB88-vdW single point on a slab in our DFT code, with a search for lower electronic states, 2 runs (84 to 87 atoms): 29 to 41 s each on 16 vCPUs (AMD EPYC, Intel Xeon).", "RPBE single point on a slab in our DFT code, with a search for lower electronic states, 2 runs (84 to 87 atoms): 19 to 41 s each on 16 vCPUs (AMD EPYC, Intel Xeon).", "searches for saddles and their ends with a learned potential, and not DFT (87 atoms): 15 s on one shared H100.", "rev-vdW-DF2 force constants of an adsorbate by finite differences in our DFT code (87 atoms): 544 s on 16 vCPUs (Intel Xeon)."]}